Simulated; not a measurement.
{"formula": "ZrW2O8", "space_group": "P2_13", "property": "the elastic constants, and the bulk, shear and Young's moduli", "method": {"name": "small strains, starting from the crystal as relaxed in PBE", "program": "our DFT code", "run_in": "PBE", "as_run": ["Our DFT code strained the relaxed crystal, in PBE."], "in_general": "The cell is strained slightly along each independent direction, its atoms are relaxed, and the elastic constants are read from the stresses, in the ground state's own method and magnetic order. The moduli are Hill's means for a dense polycrystal at 0 K. They say how a perfect crystal gives at first, and nothing of when it yields or breaks. Our DFT code, VASP or ABINIT gives the forces and stresses, and our own scripts fit the constants to them. Outside our DFT code they also relax the atoms, and they correct VASP's stress for its cutoff."}, "notes": ["Our DFT code strained the relaxed crystal, in PBE."], "structure": {"cell": {"a": 9.285}, "sites": [["Zr", "4a", 0.2511, 0.2511, 0.2511], ["W", "4a", 0.5917, 0.5917, 0.5917], ["W", "4a", 0.8516, 0.8516, 0.8516], ["O", "4a", 0.4845, 0.4845, 0.4845], ["O", "4a", 0.7431, 0.7431, 0.7431], ["O", "12b", 0.0377, 0.8078, 0.8181], ["O", "12b", 0.0443, 0.3032, 0.1874]], "relaxed_in": "PBE", "starting_structure": "a measured one from the Crystallography Open Database"}, "values": {"bulk_modulus_in_GPa": 90, "shear_modulus_in_GPa": 31, "Young's_modulus_in_GPa": 84}, "notes_on_the_results": {"notes": ["Elastic constants in GPa (atoms relaxed under strains of about 1%): C₁₁ = 140, C₁₂ = 64.7, C₄₄ = 27.3.", "A polycrystal, by Hill's mean: bulk modulus 89.9 GPa, shear modulus 31.1 GPa, Young's modulus 83.7 GPa, Poisson's ratio 0.34."]}, "run_times": {"this_calculation": ["Our DFT code, PBE relaxation in a fixed cell for the elastic constants, 3 runs (44 atoms, 32 k-points): from 8 s (1 step) to 1.7 min (6 steps) on 16 vCPUs, summing to 3.4 min."]}}